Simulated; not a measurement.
{"formula": "W3Se4S2", "space_group": "P-6m2", "property": "point defect", "of": {"defect": "S on Se's site", "site": ["Se", "2g", 0, 0, 0.4038]}, "method": {"name": "HSE06 supercell at one k-point, with the atoms held where r²SCAN+rVV10 left them after a search in PBEsol, and corrected for its size", "program": "VASP 6.6.1, with our DFT code for the band gap and the permittivities, and pydefect 0.10.1 for the correction"}, "notes": ["Charges from +2 to −2 were calculated, in a supercell of 81 atoms whose images lie 9.8 Å apart. There, at one mean-value k-point, away from Γ, VASP relaxed 16 defect structures with PBEsol, and then, with r²SCAN+rVV10, the best at each charge that the defect held. A relaxation stops, often at its first step in the second functional, once it is predicted to gain under 4 meV more in the first or 8 meV in the second, and that gain is counted. One that runs out of steps may have up to 50 meV left. The size correction (after Kumagai and Oba) uses a static permittivity of 5.3 to 13.9 by axis. Of two sites it is on the one that is lowest at a charge of 0, by 0.01 eV in PBEsol. Its other charges were started only there, and on another site its levels may differ.", "An electron that might trap itself beside it wasn't sought. Only the nearest neighbours are listed, so longer bonds may be left out.", "The remaining notes are on the crystal's structure and ground state.", "With spin–orbit coupling a gap in r²SCAN+rVV10 is usually too narrow, so it needn't be nearer the real one than the gap without."], "caution": "Some of these results are doubtful; see the notes after them.", "structure": {"cell": {"a": 3.253, "c": 20.001}, "sites": [["W", "1a", 0, 0, 0], ["W", "2h", "1/3", "2/3", 0.3197], ["Se", "2g", 0, 0, 0.2356], ["Se", "2g", 0, 0, 0.4038], ["S", "2h", "1/3", "2/3", 0.0768]], "relaxed_in": "r²SCAN+rVV10", "starting_structure": "a calculated one from the Alexandria database"}, "values": {"host_band_gap_eV": 1.07, "stable_charges": [0], "transition_levels": []}, "ground_state": {"method": "r²SCAN+rVV10", "program": "our DFT code", "energy_above_hull_meV_per_atom": 21, "magnetic_order": "none"}, "notes_on_the_results": {"notes": ["The perfect crystal gains by a distortion that a defect or a carrier set off in another calculation, so it is probably unstable at 0 K, and these numbers are for the undistorted form.", "VASP then ran HSE06 on one of the defect's structures and on the perfect cell, with the atoms held. Those are the states that were stable in r²SCAN or might become so, and the hybrid hasn't tested any other charge. The valence-band top is the perfect cell's highest level, moved by r²SCAN's step from its k-point to the true top, and the gap of 1.1 eV is HSE06's by our DFT code. These values leave out spin–orbit coupling, which narrows the ground state's gap by 0.14 eV.", "The defect is neutral at every Fermi level, with no level found in the gap. No positive state was found to be stable in the gap. No negative state was found to be stable in the gap.", "Counting from the valence-band top, the study from r²SCAN+rVV10's energies, in the same gap, has no level in the gap.", "At a charge of 0, it has 3 W at 2.39 Å, where Se had 3 W at 2.52 Å.", "The remaining notes are on the crystal's structure and ground state.", "At its size, the gap in r²SCAN+rVV10 is typically 20 to 40% too narrow, by our tests, and can be under half the real one."], "on_the_method": {"known_error": "This sort of defect wasn't checked systematically, but donors' levels deeper than 0.1 eV were 0.3 eV from measured ones on average, and anion vacancies' 0.5 eV."}}, "run_times": {"this_property": ["Our DFT code, r²SCAN single point, 2 runs (9 atoms): 12 s (98 k-points) and 19 s (288 k-points) on 4 vCPUs (AMD EPYC).", "Our DFT code, r²SCAN single point with band energies, 3 runs (9 atoms, 200 k-points): from 18 s (bands at 6 k-points) to 24 s (bands at 79 k-points) on 4 vCPUs (AMD EPYC), summing to 65 s.", "Our DFT code, HSE06 single point with band energies (9 atoms, 128 k-points, bands at 3 k-points): 1.8 min on 16 vCPUs (Intel Xeon).", "Our DFT code, HSE06 single point (9 atoms, 128 k-points): 55 s on 16 vCPUs (Intel Xeon).", "Our DFT code, r²SCAN single point with band energies (9 atoms, 162 k-points, bands at 4 k-points): 13 s on 4 vCPUs (Intel Xeon).", "Our DFT code, r²SCAN DFPT Γ-point phonons, permittivity and Born charges with their ground state (9 atoms, 200 k-points, further k-points of its own for the field's response): 65 s on 16 vCPUs (Intel Xeon).", "pydefect, finite-size charge corrections, 12 runs: 2 to 4 s each on 4 vCPUs, summing to 36 s.", "Its runs, timed or not, include those on the perfect crystal, and the semilocal search for the defect's structures."]}}